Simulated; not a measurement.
{"material": "Zn(0001) on WC-ended W₂C(110) (ζ-Fe₂N structure)", "family": "metal films on conducting carbides and nitrides", "design": {"metal": "Zn(0001)", "substrate": "W2C(110):WC"}, "interface": "Zn(0001) on WC-ended W₂C(110) (ζ-Fe₂N structure)", "metal_structure": "hcp", "model": "A clean film on a clean face, at 0 K. It is strained to a common cell with at least six of its atoms to a layer, and never to a smaller one or a multiple of that, even where the two lattices match, so it usually meets the face at many different sites. The work of adhesion is the work to part them, or twice the metal's surface energy if that is less. The contact angle follows from it by the Young–Dupré equation.", "method": "r²SCAN+rVV10 with PAW at 450 eV, in the DFT code. The learned potential PET-MAD searched for the face's reconstruction and the film's placing, and DFT relaxed the lowest that it found, with the ceramic's lower half held and the film's outer layers rigid. There is no dipole correction. Each material's crystal and surface energy, and an insulator's band edges, were calculated once beforehand, and aren't among this design's timed runs.", "check_against_measurements": {"summary": "The work of adhesion was compared with published wetting, mostly read at second hand (Samsonov 1980, Xiao 1996, Nicholas 1998, Frage 2002, and others). Nearly all is of liquid drops, whose works were divided by 0.78, the median ratio of the liquids' measured tensions to the calculated surface energies. Only six pairs on these crystals were scored, too few for a verdict. Changes between Ag, Cu, Co and Ni on TiN were 0.89 J/m² off, against 1.68 for predicting none. The one change of substrate was 2.7 J/m² off, against a single doubtful angle for Co on ZrN, so the least change is supported only for a change of metal. On TiN and TiC, Ag, Cu, Co and Sn came out 0.5 to 1.2 J/m² too high. Pairs that reacted in the laboratory or were disputed were left out, though some are allowed here, such as Co on TiC. The angle was not scored, and the height is unchecked. Those six are all on the rock salt structure. Two that were found later, Cu on Mo₂C and Ag on Ti₂SnC, were missed by 0.1 and 0.2 J/m². The second was calculated to wet fully, so its value is just twice silver's surface energy. The other structures are unchecked, as are films of Sb, Bi and compounds.", "properties": {"work of adhesion": {"bar": "missed, with an error in a change of 1.30 J/m² where at most 0.45 was allowed, on 4 independent changes where 8 were needed", "least_change_taken_as_resolved": "1.5 J/m²"}}}, "warnings": ["This face's ending names its highest atoms, or an ionic crystal's highest cation, which needn't make up its whole outer plane."], "caution": "Some of these results are doubtful; see the notes after them.", "work_of_adhesion_J_per_m2": 1.15, "work_to_part_J_per_m2": 2.66, "work_to_part_before_sides_relax_J_per_m2": 4.09, "work_to_part_by_PET_MAD_J_per_m2": 2.49, "given_back_as_sides_relax_J_per_m2": {"film": 1.18, "ceramic": 0.25}, "contact_angle_degrees": 0, "metal_surface_energy_J_per_m2": 0.58, "ceramic_surface_energy_mean_of_both_faces_J_per_m2": 3.34, "first_layer_above_highest_ceramic_atom_angstrom": 1.68, "first_layer_to_nearest_ceramic_atom": {"Zn–W": {"least_angstrom": 2.63, "mean_angstrom": 2.75, "film_atoms": 14, "film_atoms_near_the_least": 14, "near_means_within_angstrom": 0.35}, "Zn–C": {"least_angstrom": 2.12, "mean_angstrom": 2.7, "film_atoms": 14, "film_atoms_near_the_least": 7, "near_means_within_angstrom": 0.35}}, "in_the_top_angstrom_of_a_cell_of_the_bare_face": "2 C and 2 W", "area_angstrom2": 79.8, "film_principal_strains": [0.0237, -0.0617], "angle_as_laid_between_film_shortest_in_plane_bond_and_face_shortest_repeat_degrees": 0.0, "k_mesh": [5, 2, 1], "crystals": ["W₂C is indexed in Pbcn, with a = 4.710 Å, b = 6.064 Å, c = 5.195 Å, as DFT relaxed it. It started from the Materials Project's entry mp-2034, which PET-MAD relaxed first."], "structure_relaxed_by_PET_MAD": {"cell_angstrom": [[0.0, 5.195, 0.0], [-15.358, 0.0, 0.0], [0.0, 0.0, 30.724]], "elements": ["W", "W", "W", "W", "C", "C", "C", "C", "C", "C", "C", "C", "W", "W", "W", "W", "W", "W", "W", "W", "W", "W", "W", "W", "W", "W", "W", "W", "C", "C", "C", "C", "C", "C", "C", "C", "W", "W", "W", "W", "W", "W", "W", "W", "W", "W", "W", "W", "W", "W", "W", "W", "C", "C", "C", "C", "C", "C", "C", "C", "W", "W", "W", "W", "W", "W", "W", "W", "W", "W", "W", "W", "Zn", "Zn", "Zn", "Zn", "Zn", "Zn", "Zn", "Zn", "Zn", "Zn", "Zn", "Zn", "Zn", "Zn", "Zn", "Zn", "Zn", "Zn", "Zn", "Zn", "Zn", "Zn", "Zn", "Zn", "Zn", "Zn", "Zn", "Zn", "Zn", "Zn", "Zn", "Zn", "Zn", "Zn", "Zn", "Zn", "Zn", "Zn", "Zn", "Zn", "Zn", "Zn", "Zn", "Zn", "Zn", "Zn", "Zn", "Zn", "Zn", "Zn", "Zn", "Zn", "Zn", "Zn", "Zn", "Zn"], "positions_angstrom": [[-4.642, 2.018, 5.8], [-12.321, 2.018, 5.8], [-0.802, 0.579, 5.801], [-8.481, 0.579, 5.801], [-6.541, 1.214, 5.5], [-14.22, 1.214, 5.5], [-2.702, 1.382, 5.501], [-10.38, 1.382, 5.501], [-4.028, 3.89, 6.342], [-11.707, 3.89, 6.342], [-0.188, 3.902, 6.342], [-7.867, 3.902, 6.342], [-5.946, 4.73, 6.638], [-13.625, 4.73, 6.638], [-2.106, 3.062, 6.638], [-9.785, 3.062, 6.638], [-3.294, 0.368, 7.41], [-10.972, 0.368, 7.41], [-7.132, 2.228, 7.411], [-14.811, 2.228, 7.411], [-4.407, 3.017, 8.35], [-12.086, 3.017, 8.35], [-0.568, 4.775, 8.35], [-8.247, 4.775, 8.35], [-5.637, 0.405, 9.237], [-13.316, 0.405, 9.237], [-1.797, 2.193, 9.237], [-9.476, 2.193, 9.237], [-3.704, 1.272, 9.292], [-11.383, 1.272, 9.292], [-7.544, 1.325, 9.292], [-15.223, 1.325, 9.292], [-1.036, 3.896, 10.202], [-8.715, 3.896, 10.202], [-4.876, 3.896, 10.202], [-12.554, 3.896, 10.202], [-2.965, 4.774, 10.249], [-10.644, 4.774, 10.249], [-6.804, 3.019, 10.249], [-14.483, 3.019, 10.249], [-0.291, 0.416, 11.181], [-7.975, 0.421, 11.174], [-4.124, 2.18, 11.177], [-11.814, 2.18, 11.178], [-1.546, 3.018, 12.069], [-9.223, 3.027, 12.069], [-5.387, 4.767, 12.067], [-13.063, 4.773, 12.067], [-2.701, 0.356, 12.987], [-10.392, 0.376, 12.979], [-6.541, 2.221, 12.981], [-14.226, 2.23, 12.983], [-0.771, 1.27, 13.004], [-8.458, 1.289, 13.002], [-4.61, 1.313, 12.993], [-12.299, 1.322, 13.01], [-4.316, 3.981, 15.758], [-11.993, 4.021, 15.776], [-0.485, 3.783, 15.79], [-8.165, 3.811, 15.757], [-15.316, 4.704, 13.905], [-7.656, 4.717, 13.876], [-3.788, 3.068, 13.901], [-11.472, 3.097, 13.889], [-5.135, 0.454, 14.776], [-12.826, 0.477, 14.8], [-1.319, 2.118, 14.78], [-9.002, 2.139, 14.79], [-6.188, 3.063, 15.628], [-13.824, 3.043, 15.678], [-2.336, 4.713, 15.74], [-9.996, 4.765, 15.688], [-21.1, 7.029, 17.977], [-22.707, 5.773, 16.397], [-18.922, 7.199, 16.434], [-17.999, 8.751, 18.359], [-20.492, 4.53, 17.693], [-17.416, 6.004, 18.176], [-15.71, 7.819, 17.64], [-13.572, 9.212, 18.194], [-15.116, 5.67, 16.441], [-13.252, 6.566, 17.855], [-11.269, 7.322, 16.449], [-10.423, 4.083, 18.236], [-24.72, 6.466, 17.807], [-23.156, 3.476, 17.868], [-22.235, 6.957, 20.534], [-22.28, 4.36, 20.487], [-20.086, 5.794, 19.933], [-17.912, 7.376, 20.563], [-20.096, 8.426, 20.037], [-17.863, 4.83, 20.633], [-15.655, 6.334, 20.335], [-13.448, 7.816, 20.529], [-15.672, 8.935, 20.021], [-13.427, 5.27, 20.346], [-11.311, 6.662, 19.593], [-11.268, 9.232, 20.635], [-24.501, 5.525, 20.422], [-24.436, 8.054, 20.019], [-21.501, 8.37, 22.853], [-21.501, 5.772, 22.853], [-19.307, 7.256, 22.853], [-17.113, 8.741, 22.853], [-19.307, 4.659, 22.853], [-17.113, 6.143, 22.853], [-14.919, 7.628, 22.853], [-12.725, 9.112, 22.853], [-14.919, 5.03, 22.853], [-12.725, 6.514, 22.853], [-10.531, 7.999, 22.853], [-10.531, 5.401, 22.853], [-23.695, 6.885, 22.853], [-23.695, 4.288, 22.853], [-22.232, 7.009, 25.224], [-22.232, 4.412, 25.224], [-20.038, 5.896, 25.224], [-17.844, 7.38, 25.224], [-20.038, 8.493, 25.224], [-17.844, 4.783, 25.224], [-15.65, 6.267, 25.224], [-13.456, 7.751, 25.224], [-15.65, 8.864, 25.224], [-13.456, 5.154, 25.224], [-11.262, 6.638, 25.224], [-11.262, 9.236, 25.224], [-24.426, 5.525, 25.224], [-24.426, 8.122, 25.224]]}, "structure_relaxed_by_DFT": {"cell_angstrom": [[0.0, 5.195, 0.0], [-15.358, 0.0, 0.0], [0.0, 0.0, 30.724]], "elements": ["W", "W", "W", "W", "C", "C", "C", "C", "C", "C", "C", "C", "W", "W", "W", "W", "W", "W", "W", "W", "W", "W", "W", "W", "W", "W", "W", "W", "C", "C", "C", "C", "C", "C", "C", "C", "W", "W", "W", "W", "W", "W", "W", "W", "W", "W", "W", "W", "W", "W", "W", "W", "C", "C", "C", "C", "C", "C", "C", "C", "W", "W", "W", "W", "W", "W", "W", "W", "W", "W", "W", "W", "Zn", "Zn", "Zn", "Zn", "Zn", "Zn", "Zn", "Zn", "Zn", "Zn", "Zn", "Zn", "Zn", "Zn", "Zn", "Zn", "Zn", "Zn", "Zn", "Zn", "Zn", "Zn", "Zn", "Zn", "Zn", "Zn", "Zn", "Zn", "Zn", "Zn", "Zn", "Zn", "Zn", "Zn", "Zn", "Zn", "Zn", "Zn", "Zn", "Zn", "Zn", "Zn", "Zn", "Zn", "Zn", "Zn", "Zn", "Zn", "Zn", "Zn", "Zn", "Zn", "Zn", "Zn", "Zn", "Zn"], "positions_angstrom": [[-4.642, 2.018, 5.8], [-12.321, 2.018, 5.8], [-0.802, 0.579, 5.801], [-8.481, 0.579, 5.801], [-6.541, 1.214, 5.5], [-14.22, 1.214, 5.5], [-2.702, 1.382, 5.501], [-10.38, 1.382, 5.501], [-4.028, 3.89, 6.342], [-11.707, 3.89, 6.342], [-0.188, 3.902, 6.342], [-7.867, 3.902, 6.342], [-5.946, 4.73, 6.638], [-13.625, 4.73, 6.638], [-2.106, 3.062, 6.638], [-9.785, 3.062, 6.638], [-3.294, 0.368, 7.41], [-10.972, 0.368, 7.41], [-7.132, 2.228, 7.411], [-14.811, 2.228, 7.411], [-4.407, 3.017, 8.35], [-12.086, 3.017, 8.35], [-0.568, 4.775, 8.35], [-8.247, 4.775, 8.35], [-5.637, 0.405, 9.237], [-13.316, 0.405, 9.237], [-1.797, 2.193, 9.237], [-9.476, 2.193, 9.237], [-3.704, 1.272, 9.292], [-11.383, 1.272, 9.292], [-7.544, 1.325, 9.292], [-15.223, 1.325, 9.292], [-1.036, 3.896, 10.202], [-8.715, 3.896, 10.202], [-4.876, 3.896, 10.202], [-12.554, 3.896, 10.202], [-2.965, 4.774, 10.249], [-10.644, 4.774, 10.249], [-6.804, 3.019, 10.249], [-14.483, 3.019, 10.249], [-0.278, 0.412, 11.16], [-7.966, 0.42, 11.153], [-4.117, 2.181, 11.163], [-11.806, 2.18, 11.164], [-1.583, 3.03, 12.07], [-9.258, 3.041, 12.072], [-5.418, 4.748, 12.081], [-13.096, 4.75, 12.077], [-2.707, 0.38, 12.992], [-10.393, 0.388, 12.979], [-6.55, 2.209, 12.981], [-14.23, 2.213, 12.992], [-0.791, 1.283, 12.967], [-8.481, 1.296, 12.97], [-4.632, 1.3, 12.971], [-12.322, 1.301, 12.983], [-4.322, 3.965, 15.765], [-11.981, 3.987, 15.807], [-0.495, 3.791, 15.753], [-8.184, 3.814, 15.702], [-15.342, 4.692, 13.872], [-7.68, 4.699, 13.84], [-3.834, 3.088, 13.86], [-11.513, 3.094, 13.85], [-5.118, 0.436, 14.773], [-12.826, 0.416, 14.774], [-1.303, 2.143, 14.743], [-8.993, 2.147, 14.766], [-6.183, 3.059, 15.568], [-13.81, 3.043, 15.618], [-2.356, 4.706, 15.687], [-10.024, 4.765, 15.647], [-21.003, 7.0, 17.909], [-22.7, 5.767, 16.362], [-18.898, 7.202, 16.353], [-18.083, 8.778, 18.248], [-20.656, 4.486, 17.733], [-17.396, 6.026, 18.083], [-15.719, 7.885, 17.619], [-13.579, 9.253, 18.132], [-15.132, 5.676, 16.406], [-13.343, 6.601, 17.841], [-11.287, 7.245, 16.404], [-10.385, 4.071, 18.158], [-24.703, 6.454, 17.749], [-23.149, 3.374, 17.794], [-22.274, 6.933, 20.395], [-22.329, 4.359, 20.308], [-20.103, 5.781, 19.945], [-17.895, 7.355, 20.398], [-20.1, 8.41, 20.078], [-17.854, 4.815, 20.458], [-15.647, 6.305, 20.226], [-13.424, 7.79, 20.376], [-15.651, 8.907, 20.112], [-13.41, 5.267, 20.277], [-11.315, 6.708, 19.369], [-11.291, 9.213, 20.482], [-24.556, 5.528, 20.322], [-24.457, 8.048, 19.98], [-21.536, 8.351, 22.657], [-21.536, 5.753, 22.657], [-19.342, 7.238, 22.657], [-17.148, 8.722, 22.657], [-19.342, 4.64, 22.657], [-17.148, 6.124, 22.657], [-14.954, 7.609, 22.657], [-12.76, 9.093, 22.657], [-14.954, 5.011, 22.657], [-12.76, 6.496, 22.657], [-10.566, 7.98, 22.657], [-10.566, 5.382, 22.657], [-23.73, 6.867, 22.657], [-23.73, 4.269, 22.657], [-22.267, 6.99, 25.027], [-22.267, 4.393, 25.027], [-20.073, 5.877, 25.027], [-17.88, 7.361, 25.027], [-20.073, 8.475, 25.027], [-17.88, 4.764, 25.027], [-15.686, 6.248, 25.027], [-13.492, 7.732, 25.027], [-15.686, 8.846, 25.027], [-13.492, 5.135, 25.027], [-11.298, 6.619, 25.027], [-11.298, 9.217, 25.027], [-24.461, 5.506, 25.027], [-24.461, 8.104, 25.027]]}, "work_of_adhesion_is_capped": "The calculated work to part is larger than the metal's own work of cohesion, so the work of adhesion is the latter. The work to part is the interface's, and a margin of under about 0.1 J/m² doesn't settle which would break first.", "notes_on_the_results": {"warnings": ["The first layer's atoms have moved sideways against one another by 0.8 Å in rms, so that layer has turned or rearranged under the rest of the film, and the results are for that structure. In PET-MAD this placing takes 2.49 J/m² to part, against a median of 2.46 for all 16.", "The first layer has been pulled out of shape. For 3 of its 14 Zn, the nearest atom of the film's other layers is 3.91 to 4.21 Å away, against 2.77 Å as it was laid. Parting the film just behind that layer wasn't calculated.", "Relaxed from where they part, the two sides would give 3.02 J/m². The work to part is less, since a side lies lower when it's relaxed as it was first made.", "In every placing that PET-MAD tried, some atom left its layer, so this interface is not abrupt."]}, "run_times": ["search of a film's placings with PET-MAD (128 atoms): 154 s on 16 vCPUs (Intel Xeon).", "r²SCAN+rVV10 relaxation of a slab, 6 runs (56 to 128 atoms): 54 to 1,575 s each on 16 vCPUs (AMD EPYC, Intel Xeon)."]}